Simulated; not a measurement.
{"formula": "Na2MgCdF6", "space_group": "P2_1/c", "property": "spin–orbit splittings at the band edges", "method": {"name": "r²SCAN with spin–orbit coupling", "program": "dft", "known_error": "In our tests on 11 semiconductors with no atom heavier than tellurium, r²SCAN's split-off energies were typically 5% under the measured ones (in Carrier and Wei, arXiv:cond-mat/0403409), while its gaps are usually too narrow, and its spin splittings have had only one test against measurement (Sakano et al., arXiv:1205.3005)."}, "notes": ["The bands, and so the gap, were made self-consistent with spin–orbit coupling, with no atom moved.", "The crystal has an inversion, which with time reversal keeps every level twofold, so no band's spins are split.", "The remaining notes are on the crystal's structure and ground state.", "The gap of a halide in r²SCAN is typically 25 to 35% too narrow, by our tests."], "values": {"r²SCAN_gap_without_the_coupling_eV": 5.67, "r²SCAN_gap_with_the_coupling_eV": 5.66, "valence_top_at": "Γ", "conduction_bottom_at": "Γ", "valence_spin_splitting_meV": 0, "valence_spin_splitting_coefficient_α_eV_Å": 0, "conduction_spin_splitting_meV": 0, "conduction_spin_splitting_coefficient_α_eV_Å": 0}, "structure": {"cell": {"a": 5.477, "b": 5.731, "c": 9.62, "beta": 124.52}, "sites": [["Na", "4e", 0.2332, 0.0609, 0.7517], ["Mg", "2a", 0, 0, 0], ["Cd", "2d", 0.5, 0, 0.5], ["F", "4e", 0.1039, 0.2107, 0.4296], ["F", "4e", 0.2334, 0.6813, 0.44], ["F", "4e", 0.3565, 0.0565, 0.2337]], "relaxed_in": "r²SCAN", "starting_structure": "a calculated one from the Alexandria database"}, "ground_state": {"method": "r²SCAN", "program": "dft", "energy_above_hull_meV_per_atom": 20, "magnetic_order": "none"}, "notes_on_the_results": {"notes": ["Without the coupling, neither edge is a threefold level that lies clear of the other bands, so no split-off energy is given."]}, "run_times": {"this_property": ["r²SCAN+SOC single point with band energies (20 atoms, 36 k-points, with a search for the band edges over many further k-points): 12 s on 16 vCPUs (Intel Xeon)."]}}